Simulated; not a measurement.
{"formula": "TiNb2V2B6", "space_group": "Cmmm", "property": "plasma frequency and Fermi velocity", "method": {"name": "r²SCAN", "program": "The DFT code and BoltzTraP2 26.3.1", "known_error": "In our tests on 28 metals, its plasma frequencies missed the measured ones by 13% in the median and were mostly too high, most of all in the magnets Fe and FeSn, at 1.7 and 2.6 times the measured."}, "notes": ["BoltzTraP2 interpolated the bands from 872 irreducible k-points. The sums over the Fermi surface are at 300 K, without spin–orbit coupling. The plasma frequency is Drude's, unscreened. All electrons are taken to have one mean free path λ, which isn't calculated. Correlations that make electrons heavier are left out."], "values": {"plasma_frequency_eV": 3.53, "rms_fermi_velocity_1e5_m_per_s": 4.57, "resistivity_times_mean_free_path_1e-16_ohm_m2": 19.2, "lowest_plasma_frequency_eV": 3.29, "highest_plasma_frequency_eV": 3.68, "resistivity_times_mean_free_path_along_best_axis_1e-16_ohm_m2": 17.0, "resistivity_times_mean_free_path_along_worst_axis_1e-16_ohm_m2": 22.4}, "structure": {"cell": {"a": 3.059, "b": 22.099, "c": 3.184}, "sites": [["Ti", "2a", 0, 0, 0], ["Nb", "4j", 0, 0.1911, 0.5], ["V", "4i", 0, 0.3883, 0], ["B", "4i", 0, 0.2725, 0], ["B", "4j", 0, 0.0818, 0.5], ["B", "4j", 0, 0.4602, 0.5]], "relaxed_in": "r²SCAN", "starting_structure": "a calculated one from the Open Quantum Materials Database"}, "ground_state": {"method": "r²SCAN", "program": "dft", "energy_above_hull_meV_per_atom": 44, "magnetic_order": "none"}, "notes_on_the_results": {"notes": ["The plasma frequency is 3.68 eV along a, 3.61 along b and 3.29 along c, with a root mean square of 3.53. On their own k-mesh, these sums have 0.22 states per eV and atom at the Fermi level.", "The resistivity times λ is 17.0 × 10⁻¹⁶ Ω m² along a, 19.0 along b and 22.4 along c, with a harmonic mean of 19.2."]}, "run_times": {"this_property": ["r²SCAN single point with band energies, 5 runs (11 atoms, 540 k-points): from 8 s (bands at 144 k-points) to 14 s (bands at 872 k-points) on 16 vCPUs (AMD EPYC), summing to 54 s.", "BoltzTraP2, band interpolation and Boltzmann transport, 3 runs (11 atoms, 6 bands): from 3 s (144 irreducible k-points) to 5 s (872 irreducible k-points) on 4 vCPUs (AMD EPYC), summing to 11 s.", "Together these used 15 vCPU-minutes."]}}